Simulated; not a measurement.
{"formula": "Mg2InPN4", "space_group": "Pmn2_1", "property": "point defect", "of": {"defect": "C on N's site", "site": ["N", "2a", 0, 0.3938, 0.0828]}, "method": {"name": "r²SCAN supercell at one k-point, searched from several starting structures in PBEsol, corrected for its size, and set against HSE06's band edges", "program": "VASP 6.6.1, with our DFT code for the band edges and the permittivity, and pydefect 0.10.1 for the correction", "known_error": "Twenty-four acceptors' levels were 0.26 eV from measured ones on average, and mostly too deep; formation energies were 0.5 eV off for Schottky and Frenkel pairs, nearly all in halides, and a like calculation of neutral oxygen vacancies was 0.8 eV off."}, "notes": ["Each charge's spin was chosen at a k-point that splits degenerate levels, and in PBEsol unless another came close there, so a higher one may be the true one. Only the nearest neighbours are listed, so longer bonds may be left out. HSE06 often makes so wide a gap too narrow, by a few tenths of an eV or, in the widest, by over 2 eV, so levels may lie further from one edge or both than is given, and one just inside the true gap may be missed. The edges' error also passes into the formation energies of charged states, and of those with a shallow or localised carrier.", "The remaining notes are on the crystal's structure and ground state.", "The gap in r²SCAN is typically 20 to 30% too narrow, by our tests."], "caution": "Some of these results are doubtful; see the notes after them.", "structure": {"cell": {"a": 6.433, "b": 5.662, "c": 5.23}, "sites": [["Mg", "4b", 0.2472, 0.169, 0], ["In", "2a", 0, 0.3522, 0.4981], ["P", "2a", 0, 0.676, 0.9925], ["N", "2a", 0, 0.3938, 0.0828], ["N", "2a", 0, 0.6898, 0.6775], ["N", "4b", 0.2078, 0.8188, 0.1046]], "relaxed_in": "r²SCAN", "starting_structure": "a calculated one from the Alexandria database"}, "values": {"host_band_gap_eV": 3.22, "stable_charges": [1, 0, -1], "transition_levels": [{"charges": "+1/0", "above_valence_band_eV": 0.74, "below_conduction_band_eV": 2.48}, {"charges": "0/-1", "above_valence_band_eV": 1.99, "below_conduction_band_eV": 1.23}], "formation_energy_with_fermi_level_at_valence_band_top_eV": {"+1": 2.81, "0": 3.55, "-1": 5.54}, "formation_energy_with_fermi_level_in_mid_gap_eV": 3.55, "growth_for_these_energies": {"chemical_potentials_from_elements_at_0_K_eV": {"C": -0.23, "N": -0.2}, "in_equilibrium_with": ["the phases into which the crystal would decompose, in its place", "elemental In", "solid InN from the Materials Project", "solid Mg₂PN₃ from the Materials Project", "solid MgCN₂ from the Materials Project", "solid MgP₂N₄ from our own calculations"]}, "unpaired_electrons": {"+1": 2, "0": 1, "-1": 0}, "capture_of_a_carrier": {"charge_before": -1, "captures": "hole", "zero_phonon_line_eV": 1.99, "relaxation_energy_eV": 0.63, "mean_phonon_energy_meV": 67, "huang_rhys_factor": 9.5, "classical_barrier_to_nonradiative_capture_eV": 0.73, "emission_peak_if_radiative_eV": 1.36, "emission_width_at_300_K_eV": 0.52}}, "ground_state": {"method": "r²SCAN", "program": "our DFT code", "energy_above_hull_meV_per_atom": 8, "magnetic_order": "none"}, "notes_on_the_results": {"notes": ["Charges from +1 to −1 were calculated, in a supercell of 64 atoms whose images lie 10.0 Å apart. There, at one mean-value k-point, away from Γ, VASP relaxed eleven defect structures with PBEsol, and then, with r²SCAN, the best at each charge that the defect held. A relaxation stops, often at its first step in the second functional, once it is predicted to gain under 4 meV more in the first or 8 meV in the second, and that gain is counted. One that runs out of steps may have up to 50 meV left. The size correction (after Kumagai and Oba) uses a static permittivity of 7.8 to 9.9 by axis. Of three sites it is on the one that is lowest at a charge of −1, by 0.09 and 0.43 eV in PBEsol. Its other charges were started only there, and on another site its levels may differ.", "Aligned by the mean electrostatic potential, HSE06's valence-band top lies 0.65 eV below r²SCAN's, and its conduction-band bottom 0.19 eV above r²SCAN's, whose gap is 2.38 eV with the supercell's settings. Unless it is said below, a deep level stays put while those edges move, so its depth changes by that edge's shift.", "At a charge of −1, it has 1 P at 1.71 Å, 2 Mg at 2.10 Å and 1 In at 2.17 Å, where N had 1 P at 1.67 Å, 2 Mg at 2.08 Å and 1 In at 2.19 Å. At a charge of 0, with one unpaired electron and 61% of the atoms' spin on one C, it has 1 P at 1.76 Å, 2 Mg at 2.18 Å and 1 In at 2.19 Å, where N had 1 P at 1.67 Å, 2 Mg at 2.08 Å and 1 In at 2.19 Å. At a charge of +1, with two unpaired electrons and 52% of the atoms' spin on one C, it has 1 P at 1.76 Å, 2 Mg at 2.25 Å and 1 In at 2.31 Å, where N had 1 P at 1.67 Å, 2 Mg at 2.08 Å and 1 In at 2.19 Å.", "By these energies the crystal can't form from N₂ at 1000 K and 1 bar (−1.03 eV for N), so, of the growths that its competing phases allow, the one that needs the least of that gas is taken, whether or not it is the best. These energies put the crystal 8 meV per atom above its competing phases of other formulas, which is within the functional's error, so it is taken as level with them, which narrows the chemical potentials' range or fixes them.", "At a charge of −1 the defect can capture a hole from the valence-band top, which frees 1.99 eV. The atoms then move, by 2.1 amu^½ Å in mass-weighted distance, and give 0.63 eV to phonons, so the emission peaks at 1.36 eV. Of that relaxation, 0.22 eV is the correction for the cell's size, mostly for the ions' polarisation beyond it. The motion and its forces are only those within the cell. By the forces that set off that motion, the phonons' mean energy is 67 meV, and so the Huang–Rhys factor is 9.5. That makes the band 0.48 eV wide at half its height in the cold, and 0.52 eV at 300 K. The two states' parabolas cross 0.73 eV up, which is the classical barrier to capture without light. Any error in HSE06's gap passes into these energies. Stiff modes rule the phonons' mean energy, so the Huang–Rhys factor is a lower bound. In our tests in GaN, this method's emission peaks were 0.15 to 0.9 eV too low."]}, "run_times": {"this_property": ["Our DFT code, r²SCAN single point (16 atoms, 48 k-points): 7 s on 4 vCPUs (Intel Xeon 6975P-C).", "Our DFT code, HSE06 single point with band energies (16 atoms, 54 k-points, bands at 2 k-points): 54 s on 16 vCPUs (AMD EPYC).", "Our DFT code, r²SCAN single point with band energies (16 atoms, 108 k-points, bands at 4 k-points): 18 s on 4 vCPUs (AMD EPYC).", "Our DFT code, r²SCAN DFPT Γ-point phonons, permittivity and Born charges with their ground state (16 atoms, 96 k-points, further k-points of its own for the field's response): 52 s on 16 vCPUs (AMD EPYC).", "pydefect, finite-size charge corrections, 12 runs: 2 to 3 s each on 4 vCPUs, summing to 29 s.", "Its runs, timed or not, include those on the perfect crystal, and any on an element, but not those behind its hull of competing phases."]}}